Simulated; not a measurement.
{"formula": "HfPdIn5", "space_group": "P4/mmm", "property": "relaxed structure and formation energy", "method": {"name": "r²SCAN", "program": "dft", "known_error": "On alloys and other crystals with few anions or none in our tests, it missed measured formation enthalpies by 0.05 eV per atom and volumes by 1.5% on average. Its competing phases and elements may have used any of our builds. Put on one zero, their energies agreed within 0.13 meV per atom in nine of ten, but about one magnetic run in fifty ended in another state."}, "notes": ["A learned potential took the relaxation's first steps, and DFT finished it. No distortion of lower symmetry was looked for, except any that an order of spins or orbitals brings, so the crystal may be unstable against one.", "The values with spin–orbit coupling rest on a further run, with no atom moved. All the others leave it out.", "The hull is built from a list of measured and predicted phases of these elements, in the same method. Most of those were relaxed by a learned potential and then loosely by DFT, which in a few left the potential's cell as it was.", "In our tests the cohesive energies of 22 transition metals missed by 0.4 eV per atom on average, and a compound carries its elements' errors in proportion.", "The states at the Fermi level are averaged over about 0.1 eV.", "A label such as In1 counts that element's sites, in the structure's order.", "The formation energy is relative to hcp Hf, fcc Pd (ferromagnetic in r²SCAN, unlike the real metal; the moments lower that metal by about 10 meV per Pd atom) and tetragonal In.", "Our list of phases has no other structure of this formula, so none was compared."], "values": {"formation_energy_eV_per_atom": -0.255, "energy_above_hull_meV_per_atom": 89, "cohesive_energy_eV_per_atom": 3.46, "band_gap_eV": 0.0, "states_at_fermi_level_per_eV_per_atom": 0.35, "unenhanced_sommerfeld_coefficient_mJ_per_K2_per_mol_of_atoms": 0.81, "density_g_per_cm3": 9.23, "volume_Å3_per_atom": 22.09, "magnetic_order": "none", "formation_energy_with_spin_orbit_eV_per_atom": -0.257, "band_gap_with_spin_orbit_eV": 0.0, "states_at_fermi_level_with_spin_orbit_per_eV_per_atom": 0.34, "dimensions_of_bonding": 3, "is_polar": false, "nearest_neighbours_Å": {"Pd–In": 2.78, "In–In": 3.03, "Hf–In": 3.1}, "neighbours": {"Hf": "12 In (8 at 3.10 and 4 at 3.29 Å)", "Pd": "8 In at 2.78 Å [cube]", "In1": "8 In at 3.10 Å and 4 Hf at 3.29 Å [cuboctahedron]", "In2": "2 Pd at 2.78 Å, 7 In (1 at 3.03, 2 at 3.10 and 4 at 3.29 Å) and 2 Hf at 3.10 Å"}, "shortest_distances_of_other_pairs_Å": {"Hf–Pd": 3.57}, "lowest_mixture_of_other_formulas": [{"formula": "Hf2In5", "space_group": "P4/mbm", "share_of_atoms": 0.5, "formation_energy_eV_per_atom": -0.251, "structure_is_from": "the Materials Project"}, {"formula": "Pd3In7", "space_group": "Im-3m", "share_of_atoms": 0.476, "formation_energy_eV_per_atom": -0.458, "structure_is_from": "the Materials Project"}, {"formula": "In", "share_of_atoms": 0.024}], "energy_above_that_mixture_meV_per_atom": 89}, "structure": {"cell": {"a": 4.653, "c": 7.142}, "sites": [["Hf", "1a", 0, 0, 0], ["Pd", "1b", 0, 0, 0.5], ["In", "1c", 0.5, 0.5, 0], ["In", "4i", 0, 0.5, 0.2876]], "relaxed_in": "r²SCAN", "before_relaxation": {"source": "a calculated one from the Alexandria database", "space_group": "P4/mmm", "cell": {"a": 4.675, "c": 7.26}, "sites": [["Hf", "1a", 0, 0, 0], ["Pd", "1b", 0, 0, 0.5], ["In", "1c", 0.5, 0.5, 0], ["In", "4i", 0, 0.5, 0.2872]]}}, "notes_on_the_results": {"notes": ["No lower state came from starting with parallel or opposed spins."]}, "run_times": {"relaxation_and_ground_state": ["The learned potential PET-MAD, first guess at the structure, which DFT may not use (7 atoms): 13 s on 4 vCPUs (AMD EPYC).", "r²SCAN single point, 10 runs: from 4 s (7 atoms, 256 k-points, light settings) to 34 s (14 atoms, 108 k-points, spin-polarised, light settings) on 4 vCPUs, summing to 2.4 min.", "r²SCAN relaxation (7 atoms, 256 k-points, 5 steps): 10 s on 4 vCPUs (AMD EPYC).", "r²SCAN single point with band energies (7 atoms, 294 k-points, bands at 157 k-points): 18 s on 4 vCPUs (AMD EPYC).", "r²SCAN single point with density of states (7 atoms, 128 k-points, 1,024-point k-mesh for the density of states): 14 s on 4 vCPUs (AMD EPYC).", "r²SCAN+SOC single point with density of states (7 atoms, 128 k-points, 1,024-point k-mesh for the density of states): 15 s on 16 vCPUs (AMD EPYC).", "Together these used 17 vCPU-minutes."]}}